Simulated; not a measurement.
{"material": "amorphous Al₀.₈Ge₀.₂O₁.₆ on Ge", "family": "amorphous insulators on silicon, germanium and other cubic channels", "design": {"channel": "Ge", "host": "Al", "guest": "Ge", "share": 0.2, "nitrogen": 0}, "what": "one periodic stack of amorphous Al₀.₈Ge₀.₂O₁.₆ and Ge(001), with two interfaces", "formula": "Al44Ge99O104", "method": "A stack is periodic, with two abrupt interfaces on Ge(001), and has no native oxide, interlayer, hydrogen or fixed charge. The insulator has just enough extra anions to take the electrons of the faces' cut bonds. The insulator was melted and quenched between the faces by the learned potential PET-MAD, with every mass set to 25 u, under restraints that keep the channel whole, its back bonds free of anions, the anions apart and the film unpolarised. Then r²SCAN relaxed it for up to about eight steps at one k-point, with the channel's inner planes held, and lined up the two sides by the potentials at their atoms. The insulator's edges are medians over 6 cells of the glass alone, which PET-MAD quenched and r²SCAN relaxed. They are from PBE0 with 1/ε∞ of exact exchange, in one snapshot of PET-MAD's zero-point and 300 K vibrations. The channel's edges are HSE06's at r²SCAN's lattice, with the valence edge raised as spin–orbit coupling raises r²SCAN's. The code is our DFT code, but for the channel's lattice and spin–orbit shift and the glass's ε∞, which are VASP's.", "check_against_measurements": {"summary": "This method failed its check, against internal photoemission from one group on 12 channels and photoemission from seven groups on silicon. Between channels, a change in the insulator's conduction edge over the channel's valence edge was 0.68 eV off (root mean square), where 0.5 was allowed and predicting no change gives 0.70. A change of insulator was 0.69 eV off for electrons, against 0.64, and 0.87 for holes, against 0.92. Without silica, both were about twice as far off as predicting no change. Against internal photoemission, the conduction edges of insulators other than silica lay 0.5 eV too low on silicon, on average, and 0.5 eV too high on germanium. Barriers for holes were 0.7 eV too high on average, and Al₂O₃'s and HfO₂'s on silicon 0.9 to 2.3 eV too high. Nine of the alloy channels weren't compared, SiGe among them. The channel's gap, which the barrier for electrons subtracts, is unchecked, as are the density, the permittivity and the bonds.", "properties": {}}, "caveats": ["The potential feels no long-range field, and it sets where the ions near the interface end up, and so the interface's dipole. Melting eight pairs again in r²SCAN moved their mean barriers by up to 0.7 eV, and the standard errors leave that out.", "A stack has a gap if r²SCAN gives it over 0.3 eV at its one k-point. The others are averaged in, and the mean is unsound if they are the majority.", "By our own rule, a cell is partly crystallised if its cations' strongest Bragg peak is over half a perfect crystal's. Glassy ones have 0.15 to 0.4 of it, and some lie between.", "The hybrid's gaps of these glasses can miss those of real films by about 2 eV either way. Silica's is 9.9 eV against a measured 8.9 (Afanas'ev and Stesmans, 2000)."], "against_photoemission": "This very pair wasn't compared. In the check's Al₂O₃ on Ge, the insulator's conduction edge over the channel's valence edge is 0.58 eV above one group's measured value, and the barrier for holes is 0.48 eV above what follows from that group's gap of the insulator. This design may miss by another amount.", "this_stack": {"electron_barrier_ev": null, "hole_barrier_ev": null, "r2scan_gap_at_one_k_point_ev": 0.09}, "mean_of_all_stacks": {"electron_barrier_ev": null, "hole_barrier_ev": null, "percent_with_a_gap": 40.0}, "partly_crystallised": false, "strongest_bragg_peak_of_the_cations": 0.251, "mean_atom_of_the_channel_faces": {"bonds_to_insulator_anions": 2.062, "bonds_to_insulator_cations": 0.062, "bonds_along_the_face": 0.0, "share_with_under_four_bonds": 0.0}, "largest_force_left_ev_angstrom": 0.071, "quench_ps": 14.7, "structure_from_learned_potential": {"lattice_angstrom": [[11.361, 0.0, 0.0], [0.0, 11.361, 0.0], [0.0, 0.0, 31.477]], "sites_fractional": [["Ge", 0.0014, 0.9756, 0.4557], ["Ge", 0.2713, 0.2804, 0.4461], ["Ge", 0.9921, 0.49, 0.4518], ["Ge", 0.2694, 0.7912, 0.4439], ["Ge", 0.4824, 0.9938, 0.4494], ["Ge", 0.7822, 0.2722, 0.4589], ["Ge", 0.477, 0.4856, 0.4489], ["Ge", 0.7917, 0.762, 0.4552], ["Ge", 0.1271, 0.3845, 0.4039], ["Ge", 0.3769, 0.1317, 0.4036], ["Ge", 0.1271, 0.8889, 0.4], ["Ge", 0.3743, 0.6327, 0.4057], ["Ge", 0.6339, 0.3758, 0.4102], ["Ge", 0.8842, 0.124, 0.4126], ["Ge", 0.6344, 0.874, 0.4121], ["Ge", 0.8867, 0.6289, 0.405], ["Ge", 0.0014, 0.2492, 0.3631], ["Ge", 0.2548, 0.0101, 0.3584], ["Ge", 0.0052, 0.7535, 0.3598], ["Ge", 0.2518, 0.5071, 0.3602], ["Ge", 0.5081, 0.2554, 0.3621], ["Ge", 0.7532, 0.0041, 0.365], ["Ge", 0.5082, 0.7535, 0.3629], ["Ge", 0.7526, 0.5036, 0.3629], ["Ge", 0.125, 0.125, 0.3158], ["Ge", 0.375, 0.375, 0.3158], ["Ge", 0.125, 0.625, 0.3158], ["Ge", 0.375, 0.875, 0.3158], ["Ge", 0.625, 0.125, 0.3158], ["Ge", 0.875, 0.375, 0.3158], ["Ge", 0.625, 0.625, 0.3158], ["Ge", 0.875, 0.875, 0.3158], ["Ge", 0.0, 0.0, 0.2707], ["Ge", 0.25, 0.25, 0.2707], ["Ge", 0.0, 0.5, 0.2707], ["Ge", 0.25, 0.75, 0.2707], ["Ge", 0.5, 0.0, 0.2707], ["Ge", 0.75, 0.25, 0.2707], ["Ge", 0.5, 0.5, 0.2707], ["Ge", 0.75, 0.75, 0.2707], ["Ge", 0.125, 0.375, 0.2256], ["Ge", 0.375, 0.125, 0.2256], ["Ge", 0.125, 0.875, 0.2256], ["Ge", 0.375, 0.625, 0.2256], ["Ge", 0.625, 0.375, 0.2256], ["Ge", 0.875, 0.125, 0.2256], ["Ge", 0.625, 0.875, 0.2256], ["Ge", 0.875, 0.625, 0.2256], ["Ge", 0.0, 0.25, 0.1805], ["Ge", 0.25, 0.0, 0.1805], ["Ge", 0.0, 0.75, 0.1805], ["Ge", 0.25, 0.5, 0.1805], ["Ge", 0.5, 0.25, 0.1805], ["Ge", 0.75, 0.0, 0.1805], ["Ge", 0.5, 0.75, 0.1805], ["Ge", 0.75, 0.5, 0.1805], ["Ge", 0.125, 0.125, 0.1353], ["Ge", 0.375, 0.375, 0.1353], ["Ge", 0.125, 0.625, 0.1353], ["Ge", 0.375, 0.875, 0.1353], ["Ge", 0.625, 0.125, 0.1353], ["Ge", 0.875, 0.375, 0.1353], ["Ge", 0.625, 0.625, 0.1353], ["Ge", 0.875, 0.875, 0.1353], ["Ge", 0.009, 0.9903, 0.0896], ["Ge", 0.254, 0.2458, 0.087], ["Ge", 0.0082, 0.4915, 0.0889], ["Ge", 0.2548, 0.7539, 0.0864], ["Ge", 0.4948, 0.0036, 0.0926], ["Ge", 0.7442, 0.2571, 0.0912], ["Ge", 0.4988, 0.5026, 0.0879], ["Ge", 0.7574, 0.7463, 0.0907], ["Ge", 0.1317, 0.3659, 0.0396], ["Ge", 0.3845, 0.1229, 0.0417], ["Ge", 0.1403, 0.8845, 0.0375], ["Ge", 0.3851, 0.6315, 0.0397], ["Ge", 0.6213, 0.3784, 0.0418], ["Ge", 0.8746, 0.1225, 0.0546], ["Ge", 0.6205, 0.875, 0.0538], ["Ge", 0.8944, 0.629, 0.0461], ["Ge", 0.9677, 0.2485, 0.0034], ["Ge", 0.2795, 0.0031, 0.9886], ["Ge", 0.0502, 0.7157, 0.9985], ["Ge", 0.2557, 0.5044, 0.9968], ["Ge", 0.5266, 0.228, 0.9927], ["Ge", 0.7296, 0.0181, 0.0147], ["Ge", 0.5379, 0.7525, 0.9978], ["Ge", 0.7618, 0.5074, 0.0042], ["O", 0.3902, 0.7851, 0.7066], ["O", 0.7823, 0.7008, 0.7217], ["O", 0.6684, 0.9856, 0.8163], ["Al", 0.9004, 0.5912, 0.7289], ["O", 0.5804, 0.653, 0.5648], ["Al", 0.5714, 0.1827, 0.6174], ["O", 0.945, 0.6007, 0.8512], ["O", 0.3798, 0.4929, 0.6807], ["O", 0.9678, 0.4172, 0.9114], ["Al", 0.997, 0.7208, 0.8188], ["Al", 0.6044, 0.6481, 0.6205], ["O", 0.2608, 0.0871, 0.6378], ["O", 0.498, 0.2674, 0.9378], ["Al", 0.7343, 0.8216, 0.6875], ["O", 0.1897, 0.2403, 0.4894], ["Al", 0.9368, 0.0144, 0.6713], ["O", 0.5351, 0.8561, 0.8673], ["O", 0.6235, 0.1236, 0.6663], ["O", 0.0809, 0.0251, 0.4985], ["O", 0.5339, 0.5597, 0.4959], ["O", 0.3781, 0.7532, 0.5522], ["O", 0.6397, 0.1204, 0.9852], ["O", 0.2348, 0.1775, 0.7256], ["O", 0.7804, 0.7726, 0.9108], ["O", 0.2638, 0.3605, 0.7847], ["O", 0.84, 0.9023, 0.6578], ["O", 0.1476, 0.606, 0.9788], ["O", 0.3383, 0.8843, 0.9614], ["Ge", 0.5409, 0.4064, 0.5888], ["Al", 0.6742, 0.1409, 0.8014], ["Al", 0.2384, 0.3638, 0.8407], ["O", 0.0728, 0.9398, 0.6547], ["O", 0.8912, 0.873, 0.4732], ["Ge", 0.0764, 0.4359, 0.6701], ["O", 0.8582, 0.1618, 0.6914], ["Al", 0.0346, 0.0261, 0.8658], ["Al", 0.5522, 0.5408, 0.8531], ["O", 0.1779, 0.0469, 0.8774], ["O", 0.0234, 0.0463, 0.8099], ["O", 0.6338, 0.7543, 0.7865], ["O", 0.6488, 0.5335, 0.8107], ["O", 0.1623, 0.759, 0.4809], ["Al", 0.7357, 0.8761, 0.7837], ["O", 0.9667, 0.0928, 0.6207], ["O", 0.3003, 0.5964, 0.7455], ["Al", 0.5942, 0.0195, 0.7082], ["O", 0.3081, 0.2668, 0.8795], ["O", 0.7618, 0.6694, 0.4984], ["O", 0.5942, 0.6195, 0.8957], ["O", 0.7914, 0.507, 0.7549], ["O", 0.5524, 0.8339, 0.9477], ["O", 0.3208, 0.7501, 0.8913], ["Al", 0.6935, 0.8919, 0.9329], ["O", 0.7209, 0.2485, 0.6114], ["Ge", 0.8521, 0.8004, 0.6076], ["Al", 0.3175, 0.4396, 0.7341], ["O", 0.919, 0.2016, 0.9522], ["Al", 0.5987, 0.2696, 0.892], ["Al", 0.418, 0.635, 0.7006], ["O", 0.3961, 0.3606, 0.4658], ["O", 0.5201, 0.3995, 0.8756], ["O", 0.4771, 0.6857, 0.647], ["O", 0.8848, 0.833, 0.7932], ["Al", 0.159, 0.2824, 0.7511], ["O", 0.0083, 0.616, 0.7702], ["O", 0.4979, 0.0735, 0.5893], ["O", 0.4275, 0.0249, 0.8943], ["O", 0.4943, 0.3144, 0.6354], ["Al", 0.2953, 0.1141, 0.8996], ["O", 0.3009, 0.4865, 0.8704], ["Al", 0.1784, 0.1228, 0.5239], ["Al", 0.9501, 0.2228, 0.819], ["O", 0.9503, 0.497, 0.6898], ["Ge", 0.9322, 0.8261, 0.9091], ["Ge", 0.4223, 0.608, 0.5393], ["O", 0.5471, 0.2684, 0.5595], ["O", 0.685, 0.4455, 0.5556], ["O", 0.5893, 0.1652, 0.8509], ["Al", 0.0062, 0.9275, 0.776], ["O", 0.8734, 0.3981, 0.4674], ["O", 0.866, 0.3719, 0.9956], ["Ge", 0.5268, 0.4279, 0.6811], ["O", 0.0498, 0.2934, 0.6501], ["O", 0.8678, 0.3681, 0.8288], ["O", 0.3064, 0.5738, 0.504], ["Al", 0.1579, 0.8346, 0.6815], ["O", 0.7262, 0.7245, 0.6375], ["Ge", 0.2657, 0.8002, 0.5864], ["Al", 0.5808, 0.279, 0.7444], ["O", 0.4544, 0.3527, 0.7299], ["O", 0.7004, 0.0211, 0.9031], ["O", 0.6595, 0.3391, 0.6988], ["Al", 0.2864, 0.0727, 0.6935], ["Al", 0.5758, 0.0112, 0.8651], ["O", 0.227, 0.9374, 0.7156], ["Al", 0.7378, 0.2303, 0.6683], ["Al", 0.4171, 0.8661, 0.9105], ["Al", 0.7511, 0.4233, 0.7984], ["O", 0.916, 0.3217, 0.5698], ["O", 0.1825, 0.6351, 0.8197], ["O", 0.7849, 0.9244, 0.9758], ["O", 0.9325, 0.157, 0.8688], ["Al", 0.1662, 0.6338, 0.5128], ["O", 0.7684, 0.5006, 0.9459], ["O", 0.3277, 0.1041, 0.5421], ["O", 0.9715, 0.0045, 0.7282], ["O", 0.9616, 0.7032, 0.6276], ["O", 0.1089, 0.8128, 0.7839], ["O", 0.2607, 0.1238, 0.9551], ["O", 0.605, 0.4942, 0.6334], ["Al", 0.6678, 0.5816, 0.5268], ["O", 0.6565, 0.3059, 0.7908], ["O", 0.9359, 0.9808, 0.9116], ["O", 0.0516, 0.5413, 0.4983], ["O", 0.0139, 0.8251, 0.8627], ["O", 0.1386, 0.5101, 0.6287], ["O", 0.0841, 0.3539, 0.8391], ["O", 0.5952, 0.8892, 0.6731], ["Al", 0.0977, 0.6508, 0.6164], ["O", 0.3803, 0.8908, 0.617], ["Al", 0.4608, 0.8351, 0.6591], ["Al", 0.915, 0.1441, 0.7431], ["O", 0.535, 0.0774, 0.4918], ["Al", 0.6724, 0.6185, 0.7575], ["O", 0.9869, 0.7416, 0.9492], ["O", 0.211, 0.751, 0.6366], ["O", 0.1192, 0.1638, 0.5742], ["Al", 0.3626, 0.9016, 0.7413], ["O", 0.1539, 0.6901, 0.5651], ["O", 0.3744, 0.8899, 0.4669], ["Ge", 0.1587, 0.6712, 0.7606], ["O", 0.2017, 0.943, 0.5763], ["O", 0.3367, 0.4416, 0.9562], ["O", 0.0144, 0.2492, 0.7649], ["O", 0.6601, 0.656, 0.9841], ["O", 0.4059, 0.8696, 0.7908], ["O", 0.5963, 0.1285, 0.7508], ["O", 0.7177, 0.9334, 0.732], ["Al", 0.8494, 0.3563, 0.9374], ["Al", 0.7056, 0.637, 0.9292], ["O", 0.558, 0.5728, 0.7199], ["O", 0.7448, 0.2648, 0.9102], ["O", 0.4172, 0.4825, 0.5722], ["Al", 0.3875, 0.3799, 0.9091], ["Al", 0.3463, 0.0295, 0.5942], ["Ge", 0.3027, 0.6404, 0.8547], ["Al", 0.506, 0.7859, 0.8183], ["Ge", 0.9743, 0.4536, 0.8589], ["Al", 0.1199, 0.0351, 0.6134], ["O", 0.1179, 0.7089, 0.708], ["O", 0.8263, 0.1569, 0.7879], ["O", 0.1703, 0.4046, 0.7143], ["O", 0.444, 0.6383, 0.8282], ["Al", 0.8364, 0.1176, 0.911], ["O", 0.4303, 0.0145, 0.7081], ["Ge", 0.0022, 0.2376, 0.6017], ["Al", 0.7652, 0.3067, 0.5594], ["Al", 0.4788, 0.1414, 0.5373], ["O", 0.7498, 0.2323, 0.5106]]}, "structure_after_r2scan": {"lattice_angstrom": [[11.361, 0.0, 0.0], [0.0, 11.361, 0.0], [0.0, 0.0, 31.477]], "sites_fractional": [["Ge", 0.9938, 0.9699, 0.4557], ["Ge", 0.2661, 0.2763, 0.4479], ["Ge", 0.9869, 0.482, 0.4525], ["Ge", 0.2629, 0.7847, 0.4456], ["Ge", 0.4764, 0.985, 0.451], ["Ge", 0.7743, 0.268, 0.459], ["Ge", 0.471, 0.481, 0.449], ["Ge", 0.7859, 0.7554, 0.4567], ["Ge", 0.1243, 0.3798, 0.4039], ["Ge", 0.3731, 0.1269, 0.4049], ["Ge", 0.1235, 0.8844, 0.4005], ["Ge", 0.3702, 0.6297, 0.4059], ["Ge", 0.6293, 0.374, 0.4101], ["Ge", 0.8787, 0.1205, 0.4126], ["Ge", 0.6306, 0.87, 0.4123], ["Ge", 0.8837, 0.6244, 0.4056], ["Ge", 0.9982, 0.2456, 0.3632], ["Ge", 0.2515, 0.0067, 0.3591], ["Ge", 0.002, 0.7501, 0.3601], ["Ge", 0.2491, 0.5042, 0.3605], ["Ge", 0.5043, 0.2517, 0.3625], ["Ge", 0.7503, 0.0001, 0.365], ["Ge", 0.5051, 0.7507, 0.3632], ["Ge", 0.7502, 0.5007, 0.3629], ["Ge", 0.125, 0.125, 0.3158], ["Ge", 0.375, 0.375, 0.3158], ["Ge", 0.125, 0.625, 0.3158], ["Ge", 0.375, 0.875, 0.3158], ["Ge", 0.625, 0.125, 0.3158], ["Ge", 0.875, 0.375, 0.3158], ["Ge", 0.625, 0.625, 0.3158], ["Ge", 0.875, 0.875, 0.3158], ["Ge", 0.0, 0.0, 0.2707], ["Ge", 0.25, 0.25, 0.2707], ["Ge", 0.0, 0.5, 0.2707], ["Ge", 0.25, 0.75, 0.2707], ["Ge", 0.5, 0.0, 0.2707], ["Ge", 0.75, 0.25, 0.2707], ["Ge", 0.5, 0.5, 0.2707], ["Ge", 0.75, 0.75, 0.2707], ["Ge", 0.125, 0.375, 0.2256], ["Ge", 0.375, 0.125, 0.2256], ["Ge", 0.125, 0.875, 0.2256], ["Ge", 0.375, 0.625, 0.2256], ["Ge", 0.625, 0.375, 0.2256], ["Ge", 0.875, 0.125, 0.2256], ["Ge", 0.625, 0.875, 0.2256], ["Ge", 0.875, 0.625, 0.2256], ["Ge", 0.0, 0.25, 0.1805], ["Ge", 0.25, 0.0, 0.1805], ["Ge", 0.0, 0.75, 0.1805], ["Ge", 0.25, 0.5, 0.1805], ["Ge", 0.5, 0.25, 0.1805], ["Ge", 0.75, 0.0, 0.1805], ["Ge", 0.5, 0.75, 0.1805], ["Ge", 0.75, 0.5, 0.1805], ["Ge", 0.125, 0.125, 0.1353], ["Ge", 0.375, 0.375, 0.1353], ["Ge", 0.125, 0.625, 0.1353], ["Ge", 0.375, 0.875, 0.1353], ["Ge", 0.625, 0.125, 0.1353], ["Ge", 0.875, 0.375, 0.1353], ["Ge", 0.625, 0.625, 0.1353], ["Ge", 0.875, 0.875, 0.1353], ["Ge", 0.0065, 0.9916, 0.0905], ["Ge", 0.2509, 0.2458, 0.0874], ["Ge", 0.0046, 0.4923, 0.0886], ["Ge", 0.2521, 0.7541, 0.0872], ["Ge", 0.4922, 0.0051, 0.0932], ["Ge", 0.7431, 0.2563, 0.0913], ["Ge", 0.4968, 0.5028, 0.0887], ["Ge", 0.7553, 0.7467, 0.0912], ["Ge", 0.1242, 0.3619, 0.0393], ["Ge", 0.3757, 0.1179, 0.0416], ["Ge", 0.1324, 0.8813, 0.0386], ["Ge", 0.378, 0.6286, 0.0406], ["Ge", 0.6138, 0.3738, 0.0424], ["Ge", 0.8693, 0.1179, 0.054], ["Ge", 0.6144, 0.8722, 0.0548], ["Ge", 0.885, 0.6264, 0.0451], ["Ge", 0.9579, 0.2444, 0.0027], ["Ge", 0.2683, 0.9952, 0.9896], ["Ge", 0.0402, 0.715, 0.9996], ["Ge", 0.2468, 0.5018, 0.9985], ["Ge", 0.5171, 0.223, 0.9941], ["Ge", 0.7214, 0.0142, 0.0156], ["Ge", 0.5291, 0.7484, 0.9999], ["Ge", 0.7536, 0.4993, 0.0056], ["O", 0.3765, 0.7725, 0.7085], ["O", 0.7621, 0.6907, 0.7225], ["O", 0.6466, 0.9755, 0.8166], ["Al", 0.8786, 0.5792, 0.7289], ["O", 0.5688, 0.6436, 0.5657], ["Al", 0.5545, 0.1726, 0.6175], ["O", 0.9194, 0.5925, 0.8509], ["O", 0.3594, 0.4816, 0.6805], ["O", 0.9474, 0.4131, 0.9108], ["Al", 0.9714, 0.7113, 0.8182], ["Al", 0.587, 0.637, 0.6216], ["O", 0.2418, 0.0759, 0.6383], ["O", 0.4831, 0.2585, 0.9394], ["Al", 0.7159, 0.8113, 0.6879], ["O", 0.1823, 0.2411, 0.4913], ["Al", 0.9187, 0.0041, 0.6711], ["O", 0.5165, 0.8461, 0.8683], ["O", 0.6055, 0.1132, 0.6665], ["O", 0.0731, 0.0217, 0.4982], ["O", 0.5254, 0.5539, 0.4964], ["O", 0.3665, 0.7426, 0.5543], ["O", 0.6327, 0.1187, 0.9871], ["O", 0.2126, 0.1628, 0.7264], ["O", 0.7661, 0.7621, 0.9137], ["O", 0.2439, 0.3483, 0.7848], ["O", 0.8226, 0.8906, 0.6581], ["O", 0.1388, 0.605, 0.9819], ["O", 0.3254, 0.8745, 0.963], ["Ge", 0.5259, 0.3957, 0.5891], ["Al", 0.6517, 0.1308, 0.8014], ["Al", 0.2197, 0.3554, 0.8409], ["O", 0.0545, 0.9291, 0.6548], ["O", 0.8863, 0.8659, 0.4738], ["Ge", 0.0555, 0.4248, 0.6703], ["O", 0.8395, 0.1495, 0.6915], ["Al", 0.0145, 0.0182, 0.8653], ["Al", 0.5339, 0.532, 0.854], ["O", 0.1567, 0.0387, 0.8787], ["O", 0.0032, 0.0348, 0.8097], ["O", 0.6128, 0.7444, 0.7869], ["O", 0.6294, 0.524, 0.8114], ["O", 0.1534, 0.7518, 0.4815], ["Al", 0.7139, 0.8663, 0.7836], ["O", 0.9491, 0.082, 0.6204], ["O", 0.2778, 0.5841, 0.7454], ["Al", 0.5745, 0.0088, 0.708], ["O", 0.2887, 0.2584, 0.8807], ["O", 0.7528, 0.661, 0.4991], ["O", 0.5777, 0.6094, 0.8968], ["O", 0.7694, 0.4952, 0.7547], ["O", 0.5391, 0.8263, 0.9493], ["O", 0.3025, 0.7397, 0.8926], ["Al", 0.6795, 0.8842, 0.9339], ["O", 0.7044, 0.2394, 0.612], ["Ge", 0.8317, 0.7904, 0.608], ["Al", 0.2962, 0.4278, 0.7337], ["O", 0.9026, 0.1959, 0.9524], ["Al", 0.5804, 0.2607, 0.8927], ["Al", 0.3987, 0.6225, 0.7008], ["O", 0.3915, 0.3562, 0.4663], ["O", 0.5021, 0.3907, 0.8768], ["O", 0.4588, 0.6746, 0.6475], ["O", 0.8624, 0.8234, 0.7933], ["Al", 0.1386, 0.2697, 0.7515], ["O", 0.9863, 0.6024, 0.7707], ["O", 0.481, 0.0617, 0.5904], ["O", 0.408, 0.0153, 0.8952], ["O", 0.4757, 0.3039, 0.6354], ["Al", 0.2757, 0.105, 0.9002], ["O", 0.283, 0.4771, 0.8711], ["Al", 0.1665, 0.1206, 0.5243], ["Al", 0.9262, 0.2139, 0.8185], ["O", 0.9285, 0.4852, 0.6897], ["Ge", 0.9164, 0.8177, 0.9093], ["Ge", 0.4124, 0.5997, 0.5393], ["O", 0.5324, 0.2571, 0.5602], ["O", 0.6704, 0.4362, 0.5563], ["O", 0.5704, 0.1556, 0.8518], ["Al", 0.9859, 0.9158, 0.7761], ["O", 0.8693, 0.3899, 0.4677], ["O", 0.8588, 0.3685, 0.9957], ["Ge", 0.5064, 0.4158, 0.681], ["O", 0.0291, 0.2823, 0.6505], ["O", 0.8462, 0.3587, 0.8286], ["O", 0.2978, 0.5682, 0.5032], ["Al", 0.136, 0.8221, 0.6818], ["O", 0.7092, 0.7126, 0.6386], ["Ge", 0.2517, 0.789, 0.5877], ["Al", 0.5586, 0.2673, 0.7442], ["O", 0.4321, 0.3398, 0.7294], ["O", 0.6816, 0.0127, 0.9038], ["O", 0.6394, 0.3273, 0.6993], ["Al", 0.2657, 0.0597, 0.6939], ["Al", 0.5563, 0.0015, 0.8657], ["O", 0.2083, 0.9227, 0.7158], ["Al", 0.7196, 0.2199, 0.6687], ["Al", 0.3997, 0.856, 0.9112], ["Al", 0.7286, 0.4122, 0.798], ["O", 0.9, 0.3111, 0.5698], ["O", 0.1645, 0.6225, 0.8201], ["O", 0.7719, 0.9193, 0.9762], ["O", 0.9132, 0.1495, 0.8686], ["Al", 0.1576, 0.6262, 0.5131], ["O", 0.7502, 0.4912, 0.9475], ["O", 0.3129, 0.0951, 0.5429], ["O", 0.9522, 0.9926, 0.7283], ["O", 0.9451, 0.6945, 0.6257], ["O", 0.086, 0.7992, 0.7844], ["O", 0.2448, 0.1149, 0.9562], ["O", 0.5873, 0.4834, 0.6342], ["Al", 0.6577, 0.5738, 0.5278], ["O", 0.6329, 0.2953, 0.7909], ["O", 0.9161, 0.9729, 0.9109], ["O", 0.0435, 0.5324, 0.4995], ["O", 0.9932, 0.8147, 0.8622], ["O", 0.1182, 0.4988, 0.6289], ["O", 0.0653, 0.3488, 0.8393], ["O", 0.5774, 0.8787, 0.6731], ["Al", 0.0812, 0.64, 0.6159], ["O", 0.3627, 0.8804, 0.6186], ["Al", 0.4429, 0.8236, 0.6604], ["Al", 0.8949, 0.1315, 0.7433], ["O", 0.5251, 0.067, 0.4941], ["Al", 0.6515, 0.608, 0.7577], ["O", 0.9851, 0.7433, 0.9492], ["O", 0.1937, 0.7389, 0.6376], ["O", 0.1032, 0.1541, 0.5745], ["Al", 0.3433, 0.8894, 0.7422], ["O", 0.1423, 0.6793, 0.5655], ["O", 0.3683, 0.8819, 0.4686], ["Ge", 0.1365, 0.6577, 0.761], ["O", 0.1869, 0.9311, 0.5769], ["O", 0.3243, 0.4376, 0.9572], ["O", 0.9935, 0.2377, 0.7654], ["O", 0.6474, 0.6492, 0.9861], ["O", 0.3845, 0.861, 0.7924], ["O", 0.5739, 0.117, 0.7511], ["O", 0.6978, 0.9241, 0.7322], ["Al", 0.8328, 0.3484, 0.9375], ["Al", 0.688, 0.6274, 0.9307], ["O", 0.5372, 0.5599, 0.7207], ["O", 0.7267, 0.2566, 0.911], ["O", 0.4039, 0.4736, 0.572], ["Al", 0.3686, 0.3726, 0.9097], ["Al", 0.329, 0.0186, 0.5949], ["Ge", 0.2834, 0.6312, 0.8552], ["Al", 0.4862, 0.7772, 0.819], ["Ge", 0.9537, 0.4461, 0.8579], ["Al", 0.102, 0.0228, 0.6131], ["O", 0.0948, 0.6974, 0.7085], ["O", 0.8041, 0.1464, 0.7878], ["O", 0.1489, 0.3915, 0.7145], ["O", 0.4256, 0.6298, 0.8294], ["Al", 0.8178, 0.1102, 0.9108], ["O", 0.4103, 0.0018, 0.7084], ["Ge", 0.9855, 0.2265, 0.6017], ["Al", 0.7493, 0.2974, 0.5597], ["Al", 0.464, 0.1299, 0.5386], ["O", 0.7371, 0.2267, 0.51]]}, "definitions": "The barrier for holes is the channel's valence edge less the insulator's, and that for electrons is the insulator's conduction edge less the channel's. By our own rule, the glass's valence edge passes over one filled level for every 20 anions, which in oxides usually puts it 0.2 to 0.7 eV under the highest, and with nitrogen can put it further. Its conduction edge passes over up to as many empty levels that are spread over fewer than ten atoms.", "notes_on_the_results": {"why_null": "Most of this design's stacks have no gap, so charge can cross their interfaces and pin the line-up. The mean barriers are left null, as are those of each stack with no gap."}, "run_times": ["r²SCAN and HSE06 on the channel's crystal in our DFT code (8 atoms): 44 s on 16 vCPUs (Intel Xeon).", "melt, quench and vibrations of the glass with PET-MAD, 6 runs (117 atoms): 2,836 to 7,201 s each on 4 vCPUs (AMD EPYC).", "r²SCAN relaxation of the glass in our DFT code, 6 runs (117 atoms): 116 to 403 s each on 16 vCPUs (AMD EPYC, Intel Xeon).", "levels of the glass in our DFT code, once with HSE06 and twice with dielectric-dependent PBE0, 6 runs (117 atoms): 180 to 620 s each on 16 vCPUs (AMD EPYC, Intel Xeon).", "melt and quench of the insulator on the channel with PET-MAD, 10 runs (247 atoms): 576 to 3,037 s each on 16 vCPUs (AMD EPYC, Intel Xeon).", "r²SCAN relaxation of the stack in our DFT code, 10 runs (247 atoms): 176 to 418 s each on 16 vCPUs (AMD EPYC, Intel Xeon)."]}